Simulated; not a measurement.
{"formula": "Sr2RhZn3Ge4", "space_group": "P-4m2", "property": "relaxed structure and formation energy", "method": {"name": "r²SCAN", "program": "dft", "known_error": "On alloys and other crystals with few anions or none in our tests, it missed measured formation enthalpies by 0.05 eV per atom and volumes by 1.5% on average. Its competing phases and elements may have used any of our builds. Put on one zero, their energies agreed within 0.13 meV per atom in nine of ten, but about one magnetic run in fifty ended in another state."}, "notes": ["A learned potential took the relaxation's first steps, and DFT finished it. No distortion of lower symmetry was looked for, except any that an order of spins or orbitals brings, so the crystal may be unstable against one.", "The hull is built from a list of measured and predicted phases of these elements, in the same method. Most of those were relaxed by a learned potential and then loosely by DFT, which in a few left the potential's cell as it was.", "In our tests the cohesive energies of 22 transition metals missed by 0.4 eV per atom on average, and a compound carries its elements' errors in proportion.", "The states at the Fermi level are averaged over about 0.1 eV.", "A label such as Zn1 counts that element's sites, in the structure's order.", "The formation energy is relative to fcc Sr (ferromagnetic in r²SCAN, unlike the real metal; the moments lower that metal by about 8 meV per Sr atom), fcc Rh, hcp Zn and diamond Ge.", "Our list of phases has no other structure of this formula, so none was compared."], "structure": {"cell": {"a": 4.373, "c": 10.387}, "sites": [["Sr", "2g", 0, 0.5, 0.2471], ["Rh", "1a", 0, 0, 0], ["Zn", "1b", 0.5, 0.5, 0], ["Zn", "2g", 0, 0.5, 0.6343], ["Ge", "1c", 0.5, 0.5, 0.5], ["Ge", "1d", 0, 0, 0.5], ["Ge", "2g", 0, 0.5, 0.8784]], "relaxed_in": "r²SCAN", "before_relaxation": {"source": "a calculated one from the Alexandria database", "space_group": "P-4m2", "cell": {"a": 4.384, "c": 10.62}, "sites": [["Sr", "2g", 0, 0.5, 0.2456], ["Rh", "1a", 0, 0, 0], ["Zn", "1b", 0.5, 0.5, 0], ["Zn", "2g", 0, 0.5, 0.6361], ["Ge", "1c", 0.5, 0.5, 0.5], ["Ge", "1d", 0, 0, 0.5], ["Ge", "2g", 0, 0.5, 0.8768]]}}, "values": {"formation_energy_eV_per_atom": -0.447, "energy_above_hull_meV_per_atom": 82, "cohesive_energy_eV_per_atom": 3.34, "band_gap_eV": 0.0, "states_at_fermi_level_per_eV_per_atom": 0.46, "unenhanced_sommerfeld_coefficient_mJ_per_K2_per_mol_of_atoms": 1.07, "density_g_per_cm3": 6.39, "volume_Å3_per_atom": 19.86, "magnetic_order": "none", "dimensions_of_bonding": 3, "is_polar": false, "nearest_neighbours_Å": {"Rh–Ge": 2.53, "Zn–Ge": 2.53, "Sr–Zn": 3.33}, "neighbours": {"Sr": "6 Zn (4 at 3.33 and 2 at 3.37 Å), 8 Ge (4 at 3.36 and 4 at 3.42 Å) and 2 Rh at 3.37 Å [1 more Ge at 3.83 Å]", "Rh": "4 Ge at 2.53 Å, 4 Zn at 3.09 Å and 4 Sr at 3.37 Å", "Zn1": "4 Ge at 2.53 Å, 4 Rh at 3.09 Å and 4 Sr at 3.37 Å", "Zn2": "5 Ge (1 at 2.54 and 4 at 2.59 Å) and 4 Sr at 3.33 Å", "Ge1 and Ge2": "4 Zn at 2.59 Å, 4 Ge at 3.09 Å and 4 Sr at 3.42 Å [distorted cuboctahedron]", "Ge3": "2 Rh at 2.53 Å, 3 Zn (2 at 2.53 and 1 at 2.54 Å) and 4 Sr at 3.36 Å [1 more Sr at 3.83 Å]"}, "lowest_mixture_of_other_formulas": [{"formula": "SrZn2Ge2", "space_group": "P4/nmm", "share_of_atoms": 0.75, "formation_energy_eV_per_atom": -0.422, "structure_is_by_analogy": true}, {"formula": "SrRh2Ge2", "space_group": "I4/mmm", "share_of_atoms": 0.25, "formation_energy_eV_per_atom": -0.85, "structure_is_from": "the Materials Project"}], "energy_above_that_mixture_meV_per_atom": 82}, "notes_on_the_results": {"notes": ["No lower state came from starting with parallel or opposed spins."]}, "run_times": {"relaxation_and_ground_state": ["The learned potential PET-MAD, first guess at the structure, which DFT may not use (10 atoms): 10 s on 4 vCPUs (Intel Xeon).", "r²SCAN single point, 9 runs (10 atoms): from 15 s (200 k-points, light settings) to 36 s (432 k-points) on 4 vCPUs, summing to 3.3 min.", "r²SCAN single point, 3 runs (20 atoms, spin-polarised, light settings): from 8 s (100 k-points) to 27 s (128 k-points) on 16 vCPUs, summing to 52 s.", "r²SCAN relaxation (10 atoms, 196 k-points, 6 steps): 44 s on 4 vCPUs (Intel Xeon).", "r²SCAN single point with band energies (10 atoms, 256 k-points, bands at 115 k-points): 9 s on 16 vCPUs (AMD EPYC).", "Together these used 33 vCPU-minutes."]}}